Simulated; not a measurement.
{"formula": "BiGeF7", "space_group": "P2_1", "property": "electronic permittivity and Born charges", "method": {"name": "HSE06 perturbation theory, with the ions held, on the structure from r²SCAN", "program": "dft", "known_error": "In our tests of HSE06 on 19 crystals without moments, the electronic permittivity was typically 2% from the measured one, and at worst 35% too low."}, "notes": ["The indices and the reflectance, at normal incidence, hold well below the gap and above the vibrations, and the polarisability is by Clausius and Mossotti's relation. A single permittivity is a mean over directions, and the single index and the reflectance follow from the mean electronic permittivity. The principal indices are listed lowest first, and the birefringence is their spread.", "Tensors have x along a and y in the plane of a and b, and a Born tensor is that of the atom at its site's listed position, with a row for each direction of the field. An element's sites are numbered in the structure's order.", "The structure's stability wasn't tested in HSE06.", "The values leave out spin–orbit coupling.", "The remaining notes are on the crystal's structure and ground state.", "Without spin–orbit coupling, the gap in r²SCAN of a compound of Pb, Bi or Po can be far wider than the real one, as it is in PbTe and Bi₂Te₃.", "With spin–orbit coupling a gap in r²SCAN is usually too narrow, so it needn't be nearer the real one than the gap without."], "values": {"electronic_permittivity": 2.46, "refractive_index": 1.57, "principal_refractive_indices": [1.561, 1.564, 1.576], "birefringence": 0.015, "reflectance_below_the_gap": 0.049, "electronic_polarisability_Å3_per_formula_unit": 9.87, "electronic_permittivity_tensor": [[2.45, 0, 0.02], [0, 2.44, 0], [0.02, 0, 2.48]], "born_charges_e": [{"site": "Bi", "mean": 4.55, "tensor": [[4.51, -0.15, 0.22], [-0.21, 4.41, -0.07], [0.11, 0.25, 4.72]]}, {"site": "Ge", "mean": 4.23, "tensor": [[4.31, -0.34, -0.27], [0.27, 4.18, -0.04], [-0.01, 0.11, 4.2]]}, {"site": "F1", "mean": -1.18, "tensor": [[-1.41, -0.64, 0.16], [-0.81, -1.38, 0.14], [0.27, 0.23, -0.76]]}, {"site": "F2", "mean": -1.38, "tensor": [[-0.87, -0.49, -0.58], [-0.5, -1.68, -1.02], [-0.53, -0.91, -1.58]]}, {"site": "F3", "mean": -1.24, "tensor": [[-1.56, 0.85, 0.27], [0.76, -1.41, -0.15], [0.32, -0.23, -0.74]]}, {"site": "F4", "mean": -1.31, "tensor": [[-0.68, 0.04, -0.05], [-0.05, -0.66, -0.03], [0, -0.06, -2.58]]}, {"site": "F5", "mean": -1.14, "tensor": [[-0.99, 0, 0.65], [-0.06, -0.66, 0.07], [0.39, 0, -1.78]]}, {"site": "F6", "mean": -1.32, "tensor": [[-1.8, 0.9, -0.23], [0.91, -1.4, 0.18], [-0.33, 0.27, -0.75]]}, {"site": "F7", "mean": -1.21, "tensor": [[-1.51, 0.79, -0.17], [0.74, -1.4, 0.18], [-0.23, 0.19, -0.72]]}]}, "structure": {"cell": {"a": 5.972, "b": 5.356, "c": 8.046, "beta": 100.42}, "sites": [["Bi", "2a", 0.1673, 0, 0.1833], ["Ge", "2a", 0.3004, 0.0203, 0.7191], ["F", "2a", 0.0474, 0.8403, 0.7177], ["F", "2a", 0.0884, 0.6513, 0.0335], ["F", "2a", 0.1323, 0.3064, 0.7168], ["F", "2a", 0.2492, 0.0163, 0.4943], ["F", "2a", 0.357, 0.039, 0.9489], ["F", "2a", 0.4523, 0.7126, 0.2842], ["F", "2a", 0.4762, 0.7482, 0.732]], "relaxed_in": "r²SCAN", "starting_structure": "a guess, made by putting other elements into another crystal's structure, and relaxing or resizing it with learned potentials"}, "ground_state": {"method": "r²SCAN", "program": "dft", "energy_above_hull_meV_per_atom": 0, "magnetic_order": "none"}, "run_times": {"this_property": ["HSE06 single point (18 atoms, 12 k-points): 15 s on 16 vCPUs (AMD EPYC).", "HSE06 DFPT permittivity and Born charges with their ground state (18 atoms, 12 k-points, further k-points of its own for the field's response): 62 s on 16 vCPUs (AMD EPYC).", "Together these used 21 vCPU-minutes."]}}